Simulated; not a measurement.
{"formula": "ZnV2O6", "space_group": "C2/m", "property": "vacancy", "of": {"defect": "V vacancy", "charge": 0}, "method": {"name": "r²SCAN supercell, relaxed in a fixed cell", "program": "dft", "known_error": "In 25 pure metals the vacancy's energy was 0.3 eV from the measured one on average and up to 1.1 eV off, and five vacancies other than O's in compounds with a gap were 0.2 to 1.1 eV too low; no alloy or metallic compound was checked, and of magnetic compounds only two oxides, whose O vacancies were 0.3 and 0.9 eV too high."}, "notes": ["It is in a supercell of 81 atoms that repeats every 10.0 Å.", "In the compound the chemical potential of V is at most its element's, and wherever it is lower, the vacancy costs less by as much.", "Only the neutral defect was calculated, though in a crystal with a gap a charged one may cost less.", "The remaining notes are on the crystal's structure and ground state.", "A measured crystal that otherwise matches it is reported with a distortion to a lower symmetry, which the calculated one lacks.", "In our tests on thirteen oxides of pentavalent V, the gap in r²SCAN was from 13% narrower than the measured one to 30% wider, and more often wider."], "structure": {"cell": {"a": 9.265, "b": 3.477, "c": 6.633, "beta": 110.34}, "sites": [["Zn", "2a", 0, 0, 0], ["V", "4i", 0.1958, 0, 0.6607], ["O", "4i", 0.0379, 0, 0.7276], ["O", "4i", 0.3059, 0, 0.4325], ["O", "4i", 0.3458, 0, 0.8888]], "relaxed_in": "r²SCAN", "starting_structure": "a measured one from the Crystallography Open Database"}, "values": {"formation_energy_with_its_atom_put_in_its_element_eV": 11.56, "the_same_with_no_atom_moved_eV": 16.67, "element_as": "bcc V (space group Im-3m)", "change_of_net_moment_muB": 1.0}, "ground_state": {"method": "r²SCAN", "program": "dft", "energy_above_hull_meV_per_atom": 5, "magnetic_order": "none"}, "notes_on_the_results": {"notes": ["Relaxing moves the nearest atoms: 4 O by between 0.65 Å inwards and 0.01 Å outwards. That counts only the distance from the site, and the whole move is up to 1.74 Å. The distances that shorten by 0.4 Å or more, to under 3.6 Å, are 1 O–O from 2.68 to 1.28 Å, 1 O–O from 2.73 to 1.43 Å, 1 O–V from 3.85 to 2.81 Å, 1 O–Zn from 3.53 to 2.97 Å, 1 O–V from 3.93 to 3.53 Å, 1 O–O from 2.70 to 2.25 Å and 5 more, which may include new bonds.", "The crystal's gap in r²SCAN is 2.62 eV, and the vacancy leaves 1.0 empty states in it, about 1.7 eV above the valence band.", "A learned potential (PET-OMat) gave DFT its first guess. It also pushed the atoms around this vacancy to look for other minima, and the lowest that it reached in that way led DFT to the same energy as another starting structure. Ten further starting structures for DFT had a new bond or two between the vacancy's anions, or one anion moved into the empty site. Those gave no clearly lower form. Also relaxed: the same site from the undistorted crystal, 0.02 eV higher (its largest move is O's 1.53 Å and its shortest new contact is O–O at 1.27 Å); the same site from a starting structure with an anion in the empty site, 0.41 eV higher (its largest move is O's 1.55 Å, its shortest new contact is O–O at 1.34 Å and its highest filled level lies about 0.7 eV above the valence band); the same site from a starting structure with bonded anions, 1.78 eV higher (its largest move is O's 1.19 Å, its shortest new contact is O–O at 1.31 Å and its highest filled level lies about 1.4 eV above the valence band); the same site from a starting structure with an anion in the empty site, 2.11 eV higher; the same site from a starting structure with bonded anions, 3.54 eV higher.", "The remaining notes are on the crystal's structure and ground state.", "The crystal's relaxation began in space group C2 with 9 atoms in the primitive cell, and ended within 0.03 Å of the higher symmetry of space group C2/m."]}, "run_times": {"this_property": ["The learned potential PET-OMat, relaxations of a supercell with a vacancy (80 atoms, 1 defect position): 2.4 min on 16 vCPUs (AMD EPYC).", "r²SCAN relaxation in a fixed cell, 19 runs (8 k-points): from 41 s (81 atoms, 6 steps) to 2.8 min (80 atoms, spin-polarised, 12 steps) on 16 vCPUs (AMD EPYC), summing to 31 min.", "r²SCAN single point, 22 runs (80 atoms, spin-polarised): from 38 s (8 k-points) to 2.4 min (3×3×3 k-mesh) on 16 vCPUs, summing to 21 min.", "r²SCAN single point, 2 runs (9 atoms): 9 s (72 k-points) and 17 s (243 k-points) on 4 vCPUs (AMD EPYC).", "r²SCAN relaxation in a fixed cell, 8 runs (80 atoms, 8 k-points): from 56 s (10 steps) to 1.7 min (spin-polarised, 9 steps) on 16 vCPUs (AMD EPYC), summing to 10 min.", "r²SCAN single point, 8 runs (80 atoms, 8 k-points, spin-polarised): 31 to 41 s each on 16 vCPUs (AMD EPYC), summing to 4.9 min.", "Together these used 19 vCPU-hours.", "Its runs, timed or not, include those on the perfect crystal, but not any shared ones behind its element's energy."]}}